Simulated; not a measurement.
{"material": "amorphous Ga₀.₉Nb₀.₁O₁.₆ on Si", "family": "amorphous insulators on silicon, germanium and other cubic channels", "design": {"channel": "Si", "host": "Ga", "guest": "Nb", "share": 0.1, "nitrogen": 0}, "what": "one cell of amorphous Ga₀.₉Nb₀.₁O₁.₆", "formula": "Ga41Nb5O74", "method": "Quenched from the melt with the learned potential PET-MAD, which also gave the vibrations, and relaxed with its cell in r²SCAN (our DFT code). The gap with vibrations is from one snapshot, so its difference from the gap at rest is noisy. A gap is at Γ. It passes over one filled level for every 20 anions, and up to as many empty ones that are spread over fewer than ten atoms. The optical permittivity is from r²SCAN in VASP.", "check_against_measurements": {"summary": "This method failed its check, against internal photoemission from one group on 12 channels and photoemission from seven groups on silicon. Between channels, a change in the insulator's conduction edge over the channel's valence edge was 0.68 eV off (root mean square), where 0.5 was allowed and predicting no change gives 0.70. A change of insulator was 0.69 eV off for electrons, against 0.64, and 0.87 for holes, against 0.92. Without silica, both were about twice as far off as predicting no change. Against internal photoemission, the conduction edges of insulators other than silica lay 0.5 eV too low on silicon, on average, and 0.5 eV too high on germanium. Barriers for holes were 0.7 eV too high on average, and Al₂O₃'s and HfO₂'s on silicon 0.9 to 2.3 eV too high. Nine of the alloy channels weren't compared, SiGe among them. The channel's gap, which the barrier for electrons subtracts, is unchecked, as are the density, the permittivity and the bonds.", "properties": {}}, "caveats": ["By our own rule, a cell is partly crystallised if its cations' strongest Bragg peak is over half a perfect crystal's. Glassy ones have 0.15 to 0.4 of it, and some lie between.", "The hybrid's gaps of these glasses can miss those of real films by about 2 eV either way. Silica's is 9.9 eV against a measured 8.9 (Afanas'ev and Stesmans, 2000)."], "quench_ps": 14.7, "partly_crystallised": false, "density_g_cm3": 4.717, "optical_permittivity_zz": 3.327, "gap_ev": {"r2scan": 3.129, "hse06": 4.271, "dielectric_dependent_pbe0": 5.517, "dielectric_dependent_pbe0_with_vibrations": 5.292}, "cations": {"Ga": {"anions_around": 4.537, "median_bond_angstrom": 1.885}, "Nb": {"anions_around": 5.2, "median_bond_angstrom": 1.904}}, "largest_force_left_ev_angstrom": 0.046, "structure_from_learned_potential": {"lattice_angstrom": [[11.67, 0.0, 0.0], [0.0, 11.67, 0.0], [0.0, 0.0, 11.67]], "sites_fractional": [["O", 0.81, 0.6301, 0.6131], ["O", 0.9509, 0.5595, 0.9924], ["O", 0.723, 0.5241, 0.0752], ["O", 0.4986, 0.8889, 0.0916], ["Ga", 0.7519, 0.0942, 0.3422], ["O", 0.1753, 0.591, 0.9511], ["Ga", 0.4943, 0.0318, 0.4202], ["O", 0.2283, 0.2252, 0.3045], ["Ga", 0.1888, 0.9755, 0.3919], ["O", 0.1605, 0.091, 0.5003], ["O", 0.1792, 0.4072, 0.4464], ["O", 0.0303, 0.8196, 0.9411], ["Ga", 0.5882, 0.4608, 0.3583], ["O", 0.5781, 0.005, 0.561], ["Ga", 0.8476, 0.615, 0.4039], ["O", 0.2206, 0.9095, 0.7902], ["Ga", 0.041, 0.1427, 0.9481], ["Ga", 0.1608, 0.9118, 0.9395], ["Ga", 0.4428, 0.301, 0.4656], ["Ga", 0.6401, 0.8691, 0.584], ["Nb", 0.504, 0.2136, 0.056], ["O", 0.6888, 0.5979, 0.4219], ["Ga", 0.9736, 0.2887, 0.1996], ["Ga", 0.0477, 0.4502, 0.3737], ["O", 0.3518, 0.6844, 0.1511], ["Ga", 0.6512, 0.1492, 0.5778], ["Ga", 0.5903, 0.7181, 0.3335], ["O", 0.0406, 0.4368, 0.2153], ["Ga", 0.6295, 0.4006, 0.6392], ["O", 0.0894, 0.6779, 0.1825], ["O", 0.5523, 0.4122, 0.5033], ["Ga", 0.6492, 0.1825, 0.8188], ["O", 0.2802, 0.4769, 0.1872], ["O", 0.0759, 0.2559, 0.6156], ["O", 0.6192, 0.0077, 0.3163], ["O", 0.9922, 0.2848, 0.8819], ["Ga", 0.7187, 0.3923, 0.1552], ["Ga", 0.353, 0.7926, 0.4192], ["O", 0.2503, 0.8244, 0.0378], ["O", 0.1033, 0.6084, 0.4191], ["O", 0.5806, 0.3455, 0.0922], ["O", 0.5647, 0.7596, 0.4918], ["Ga", 0.8564, 0.3432, 0.9336], ["Ga", 0.9223, 0.8963, 0.4832], ["O", 0.1047, 0.0326, 0.2632], ["O", 0.7379, 0.0968, 0.7174], ["O", 0.2069, 0.375, 0.8103], ["O", 0.3471, 0.6229, 0.4092], ["O", 0.5163, 0.1746, 0.9019], ["O", 0.9461, 0.009, 0.6], ["O", 0.9102, 0.7577, 0.3758], ["Ga", 0.0294, 0.6648, 0.8896], ["Nb", 0.2501, 0.5233, 0.8063], ["O", 0.7833, 0.3888, 0.6034], ["O", 0.8376, 0.8921, 0.8215], ["O", 0.3996, 0.5174, 0.853], ["O", 0.7989, 0.8525, 0.5772], ["O", 0.5387, 0.1786, 0.4521], ["O", 0.2745, 0.5565, 0.6468], ["Nb", 0.2629, 0.7775, 0.7151], ["Ga", 0.8066, 0.768, 0.7207], ["Ga", 0.2141, 0.6661, 0.0828], ["Nb", 0.7709, 0.6078, 0.9537], ["O", 0.6427, 0.7635, 0.702], ["Ga", 0.9837, 0.5631, 0.1449], ["O", 0.0704, 0.2099, 0.1063], ["Ga", 0.198, 0.1215, 0.1609], ["O", 0.7898, 0.4551, 0.8444], ["O", 0.7168, 0.3783, 0.3121], ["O", 0.3509, 0.231, 0.1098], ["O", 0.0253, 0.0821, 0.7873], ["O", 0.3551, 0.9664, 0.4283], ["O", 0.7352, 0.9548, 0.0513], ["O", 0.5371, 0.5792, 0.268], ["O", 0.3165, 0.0119, 0.1806], ["O", 0.8147, 0.7418, 0.0349], ["Ga", 0.8817, 0.8882, 0.9871], ["Ga", 0.5105, 0.6237, 0.8034], ["Ga", 0.2327, 0.5518, 0.4957], ["Ga", 0.0704, 0.0993, 0.6304], ["O", 0.9152, 0.0535, 0.9874], ["O", 0.8602, 0.606, 0.236], ["O", 0.0763, 0.8705, 0.4462], ["Ga", 0.9537, 0.0097, 0.2371], ["Ga", 0.6292, 0.933, 0.1662], ["O", 0.2817, 0.793, 0.5605], ["Ga", 0.6503, 0.644, 0.5781], ["O", 0.629, 0.6477, 0.8984], ["Ga", 0.0899, 0.7453, 0.3401], ["O", 0.2336, 0.8252, 0.3083], ["O", 0.5934, 0.2572, 0.688], ["O", 0.012, 0.4823, 0.7242], ["Ga", 0.8792, 0.0218, 0.7447], ["Ga", 0.7765, 0.1071, 0.0539], ["O", 0.9111, 0.4807, 0.4479], ["Ga", 0.3784, 0.5722, 0.2587], ["O", 0.6896, 0.7987, 0.2412], ["O", 0.8388, 0.1295, 0.2055], ["Nb", 0.3618, 0.8621, 0.1626], ["O", 0.3277, 0.2678, 0.5549], ["O", 0.7488, 0.2189, 0.9364], ["O", 0.6074, 0.1156, 0.1226], ["O", 0.5816, 0.544, 0.6822], ["Ga", 0.8624, 0.5034, 0.697], ["O", 0.9596, 0.2878, 0.3583], ["O", 0.1672, 0.0571, 0.9955], ["O", 0.4005, 0.7343, 0.7788], ["Ga", 0.8388, 0.7624, 0.2053], ["O", 0.8666, 0.9888, 0.3683], ["Ga", 0.3137, 0.3343, 0.232], ["Ga", 0.0645, 0.3386, 0.7467], ["O", 0.9327, 0.8793, 0.1551], ["O", 0.8546, 0.3344, 0.0959], ["O", 0.141, 0.6811, 0.7659], ["Ga", 0.8292, 0.3386, 0.4429], ["O", 0.4451, 0.3692, 0.3204], ["O", 0.8799, 0.6637, 0.8181], ["O", 0.4601, 0.8107, 0.3003], ["O", 0.7629, 0.1903, 0.4682], ["Ga", 0.1971, 0.247, 0.4743]]}, "structure_after_r2scan": {"lattice_angstrom": [[11.639, -0.1, 0.101], [-0.1, 12.051, -0.129], [0.101, -0.129, 11.315]], "sites_fractional": [["O", 0.8105, 0.6302, 0.6029], ["O", 0.9496, 0.5673, 0.9916], ["O", 0.7243, 0.5244, 0.083], ["O", 0.5028, 0.8901, 0.0898], ["Ga", 0.7545, 0.0932, 0.3408], ["O", 0.1715, 0.5964, 0.951], ["Ga", 0.4975, 0.0249, 0.4245], ["O", 0.2217, 0.2301, 0.3054], ["Ga", 0.1928, 0.9743, 0.3908], ["O", 0.169, 0.0912, 0.4995], ["O", 0.1776, 0.4129, 0.4499], ["O", 0.0281, 0.8215, 0.9402], ["Ga", 0.58, 0.4565, 0.3572], ["O", 0.5854, 0.9985, 0.563], ["Ga", 0.8459, 0.617, 0.4158], ["O", 0.2224, 0.904, 0.7879], ["Ga", 0.0405, 0.1435, 0.9468], ["Ga", 0.1572, 0.9153, 0.9386], ["Ga", 0.444, 0.2914, 0.4686], ["Ga", 0.6386, 0.8638, 0.5867], ["Nb", 0.5069, 0.2144, 0.0613], ["O", 0.6826, 0.5947, 0.4202], ["Ga", 0.9774, 0.2948, 0.1956], ["Ga", 0.0473, 0.4533, 0.376], ["O", 0.3501, 0.6874, 0.14], ["Ga", 0.6536, 0.1454, 0.5802], ["Ga", 0.5889, 0.7072, 0.3322], ["O", 0.0439, 0.4405, 0.2117], ["Ga", 0.6273, 0.3998, 0.6443], ["O", 0.0856, 0.6826, 0.1844], ["O", 0.5479, 0.4063, 0.5073], ["Ga", 0.6504, 0.1811, 0.8222], ["O", 0.2863, 0.4695, 0.1857], ["O", 0.0729, 0.2528, 0.6084], ["O", 0.6222, 0.0048, 0.3148], ["O", 0.9918, 0.2827, 0.8756], ["Ga", 0.7172, 0.3906, 0.1519], ["Ga", 0.3551, 0.7906, 0.4154], ["O", 0.2483, 0.8311, 0.0355], ["O", 0.1025, 0.6116, 0.422], ["O", 0.5791, 0.3496, 0.0821], ["O", 0.5611, 0.7552, 0.4943], ["Ga", 0.8565, 0.3424, 0.9284], ["Ga", 0.9202, 0.8979, 0.4822], ["O", 0.1088, 0.0327, 0.2611], ["O", 0.7393, 0.0942, 0.7205], ["O", 0.2051, 0.384, 0.8032], ["O", 0.3456, 0.6268, 0.4011], ["O", 0.5161, 0.1646, 0.9056], ["O", 0.9427, 0.0117, 0.5982], ["O", 0.9107, 0.7578, 0.3813], ["Ga", 0.0255, 0.6705, 0.8877], ["Nb", 0.2497, 0.5281, 0.8066], ["O", 0.7808, 0.3931, 0.6024], ["O", 0.8384, 0.8904, 0.8218], ["O", 0.3969, 0.5218, 0.8588], ["O", 0.7977, 0.8499, 0.5787], ["O", 0.5339, 0.169, 0.463], ["O", 0.2803, 0.5677, 0.6456], ["Nb", 0.2641, 0.7729, 0.7158], ["Ga", 0.8062, 0.7675, 0.7214], ["Ga", 0.208, 0.6829, 0.0786], ["Nb", 0.7701, 0.6067, 0.9593], ["O", 0.6424, 0.7589, 0.7061], ["Ga", 0.985, 0.5629, 0.1473], ["O", 0.0725, 0.2106, 0.1037], ["Ga", 0.2029, 0.1227, 0.1589], ["O", 0.7916, 0.4561, 0.8461], ["O", 0.7126, 0.3787, 0.313], ["O", 0.3488, 0.2238, 0.1127], ["O", 0.0307, 0.08, 0.7862], ["O", 0.3584, 0.9594, 0.428], ["O", 0.7343, 0.9562, 0.0558], ["O", 0.5335, 0.5717, 0.2638], ["O", 0.3198, 0.0099, 0.1809], ["O", 0.8131, 0.7428, 0.0368], ["Ga", 0.8783, 0.8885, 0.9901], ["Ga", 0.5088, 0.6254, 0.8094], ["Ga", 0.2334, 0.5553, 0.4923], ["Ga", 0.0698, 0.0998, 0.6258], ["O", 0.9109, 0.0537, 0.9797], ["O", 0.8624, 0.6086, 0.2406], ["O", 0.0763, 0.8743, 0.4463], ["Ga", 0.957, 0.0124, 0.2357], ["Ga", 0.6337, 0.9155, 0.1731], ["O", 0.2791, 0.7914, 0.5579], ["Ga", 0.6456, 0.6418, 0.5798], ["O", 0.6281, 0.6444, 0.9063], ["Ga", 0.0899, 0.7456, 0.3463], ["O", 0.2358, 0.825, 0.3052], ["O", 0.6002, 0.2571, 0.6922], ["O", 0.0117, 0.4799, 0.7143], ["Ga", 0.8796, 0.0213, 0.751], ["Ga", 0.7735, 0.1064, 0.0563], ["O", 0.9074, 0.4833, 0.4451], ["Ga", 0.3762, 0.5772, 0.2443], ["O", 0.6937, 0.7912, 0.2472], ["O", 0.8469, 0.1297, 0.2057], ["Nb", 0.3628, 0.8647, 0.1609], ["O", 0.3221, 0.2738, 0.5582], ["O", 0.7513, 0.2193, 0.9388], ["O", 0.6167, 0.132, 0.1302], ["O", 0.5826, 0.5423, 0.6871], ["Ga", 0.863, 0.5082, 0.6928], ["O", 0.9594, 0.2951, 0.3582], ["O", 0.165, 0.0569, 0.9953], ["O", 0.3996, 0.7312, 0.7841], ["Ga", 0.8464, 0.7605, 0.2112], ["O", 0.8641, 0.9878, 0.3678], ["Ga", 0.3151, 0.3338, 0.2342], ["Ga", 0.064, 0.3426, 0.7398], ["O", 0.9319, 0.8817, 0.1556], ["O", 0.8574, 0.34, 0.0953], ["O", 0.1374, 0.6812, 0.7627], ["Ga", 0.8245, 0.3429, 0.4399], ["O", 0.4525, 0.3512, 0.317], ["O", 0.8771, 0.6614, 0.812], ["O", 0.4654, 0.8047, 0.295], ["O", 0.7615, 0.1934, 0.466], ["Ga", 0.1921, 0.2512, 0.4754]]}, "run_times": ["r²SCAN and HSE06 on the channel's crystal in our DFT code (8 atoms): 26 s on 16 vCPUs (Intel Xeon).", "melt, quench and vibrations of the glass with PET-MAD, 6 runs (120 atoms): 2,551 to 3,313 s each on 4 vCPUs (AMD EPYC).", "r²SCAN relaxation of the glass in our DFT code, 6 runs (120 atoms): 232 to 789 s each on 16 vCPUs (AMD EPYC, Intel Xeon).", "levels of the glass in our DFT code, once with HSE06 and twice with dielectric-dependent PBE0, 6 runs (120 atoms): 422 to 808 s each on 16 vCPUs (AMD EPYC, Intel Xeon).", "melt and quench of the insulator on the channel with PET-MAD, 10 runs (234 atoms): 780 to 1,515 s each on 16 vCPUs (AMD EPYC, Intel Xeon).", "r²SCAN relaxation of the stack in our DFT code, 10 runs (234 atoms): 126 to 270 s each on 16 vCPUs (AMD EPYC, Intel Xeon)."]}